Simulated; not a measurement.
{"material": "amorphous Mo₃₈Si₃₁W₁₈Ni₁₃", "nominal_atomic_percent": {"Mo": 38.0, "Ni": 13.0, "Si": 31.0, "W": 18.0}, "how_its_cells_were_made": "The learned potential PET-MAD-S 1.6 cooled 6 melts of about 100 atoms (starting temperature 2500 to 2900 K) at 27 to 32 K/ps, with its pressure corrected to DFT's, to 45% of their starting temperature, and then to 300 K in a few ps. VASP, in r²SCAN at one k-point, without spin, then relaxed each glass's atoms and volume at 0 K. So fast a quench leaves more disorder than a real glass has, and the composition may really crystallise or unmix.", "cell": "Number 5 of 6. One cell's values scatter about the glass's.", "atoms_in_the_cell": {"Mo": 38, "Ni": 13, "Si": 31, "W": 18}, "structure": {"method": "A learned potential's quench, relaxed in r²SCAN by VASP.", "cubic_cell_side_angstrom": 11.263, "positions_angstrom": {"Mo": [[7.43, 2.96, 2.13], [1.13, 7.97, 1.68], [7.57, 9.72, 10.41], [9.66, 8.37, 6.2], [10.69, 10.6, 5.03], [7.08, 1.73, 10.87], [5.51, 1.05, 1.88], [10.72, 2.07, 8.03], [5.31, 9.44, 5.46], [1.05, 1.23, 10.92], [2.3, 7.75, 8.77], [2.22, 1.07, 7.76], [5.88, 4.79, 6.46], [4.72, 7.47, 7.29], [3.87, 11.07, 3.61], [7.06, 4.14, 9.18], [0.86, 9.42, 10.65], [9.79, 4.26, 2.61], [10.82, 10.89, 1.74], [4.63, 6.17, 10.12], [7.07, 5.94, 1.6], [10.24, 8.66, 3.33], [5.2, 2.56, 4.3], [2.43, 10.76, 1.16], [8.61, 5.99, 6.88], [5.23, 1.36, 8.96], [8.17, 7.03, 10.45], [10.1, 4.74, 8.74], [2.01, 10.82, 5.51], [5.77, 10.26, 7.97], [9.14, 1.39, 6.09], [1.37, 3.97, 6.85], [8.42, 6.41, 4.09], [9.59, 0.08, 10.39], [5.89, 5.05, 3.84], [11.11, 6.23, 4.46], [0.86, 9.4, 7.51], [7.89, 3.73, 4.71]], "Ni": [[4.29, 6.59, 4.88], [3.24, 4.35, 3.17], [8.58, 10.8, 3.47], [9.72, 2.11, 0.86], [5.25, 9.74, 1.35], [1.53, 5.3, 9.27], [9.72, 10.67, 7.64], [7.76, 10.41, 6.12], [3.0, 8.55, 4.55], [2.21, 6.58, 6.11], [3.39, 8.47, 0.03], [0.05, 3.89, 10.94], [5.89, 4.33, 0.12]], "Si": [[6.6, 6.43, 8.45], [4.97, 3.67, 1.93], [6.32, 10.35, 3.24], [8.3, 0.4, 1.41], [0.4, 1.67, 5.75], [0.31, 11.18, 8.95], [7.82, 0.51, 8.48], [2.29, 6.41, 3.73], [3.43, 4.58, 5.38], [5.34, 10.91, 10.75], [7.35, 1.28, 4.13], [0.79, 8.33, 5.31], [3.63, 1.55, 10.93], [4.49, 3.66, 9.63], [1.38, 9.78, 3.32], [7.85, 8.87, 4.47], [4.71, 8.66, 9.47], [7.72, 8.67, 7.92], [3.39, 5.41, 7.85], [2.2, 6.55, 11.05], [9.3, 2.61, 9.93], [3.39, 9.62, 7.29], [1.63, 3.1, 9.27], [5.93, 7.85, 0.3], [9.97, 8.81, 0.41], [6.48, 7.09, 5.54], [8.35, 3.47, 7.26], [4.41, 0.53, 6.17], [1.12, 0.92, 3.31], [3.5, 8.7, 2.34], [0.51, 2.74, 1.55]], "W": [[2.81, 3.99, 0.24], [1.09, 5.3, 1.78], [10.29, 4.07, 5.7], [3.04, 2.02, 2.08], [0.07, 6.56, 7.46], [5.81, 7.79, 3.1], [7.9, 8.78, 1.81], [0.89, 3.51, 3.9], [10.93, 6.55, 10.57], [9.93, 1.85, 3.56], [3.02, 10.66, 9.62], [4.05, 6.24, 1.64], [10.06, 8.52, 9.06], [6.57, 1.84, 6.58], [4.18, 3.0, 7.2], [2.77, 2.1, 4.98], [8.58, 4.49, 0.1], [9.81, 6.59, 1.7]]}}, "density": {"method": "The volume that VASP's r²SCAN gave after the learned potential's quench.", "known_error": "Against 31 measured amorphous metals it was 3% high on average, and its root-mean-square error in a change was 9%.", "g_per_cm3": 9.98}, "resistivity": {"method": "Calculated by the Kubo–Greenwood formula, in r²SCAN without spin, by our plane-wave PAW DFT code, at 500 eV on a shifted 3×3×3 mesh. The formula's delta function is broadened to a half-width of 0.1 eV at 1/e of its height. The conductivity is averaged over the axes. The structure is VASP's relaxed one, with no thermal motion, so the temperature enters only by the Fermi function. Spin–orbit coupling, localisation beyond the cell, and a real sample's impurities, voids and surfaces are left out.", "known_error": "It narrowly missed our bar on 93 measured amorphous metals with under 40% of Mn, Fe and Co. It was about 10% low on average, and the root-mean-square error of the logarithm was 26% (32% among films), against 53% for one constant. By a split made afterwards, the 71 that are based on transition metals give 21% against 28%, with 83% of clearly different pairs in the right order, where our bar is 85%. All ten that measure over 300 µΩ cm came out at 0.4 to 0.7 of that. Only one of the 93 held nitrogen, and none was a boride or phosphide of an early transition metal.", "cautions": ["Some of these results are doubtful; see the notes after them."], "at_300_k_microohm_cm": 172.0, "at_other_broadenings_microohm_cm": {"0.05 eV": 186.0, "0.2 eV": 167.0, "0.4 eV": 161.0}, "notes_on_the_results": {"cautions": ["In this cell, the program found no broadening at which the conductivity is level at 300 K.", "Among the checked alloys that were calculated at 100 to 200 µΩ cm, one constant did as well as this method (22%), so a small difference from another such alloy may not be real."]}}, "density_of_states": {"method": "Our sums over the same levels, in r²SCAN without spin, by our plane-wave PAW DFT code, each broadened by exp(−x²/s²) with s = 0.15 eV, and counting both spins.", "known_error": "It wasn't checked against measurements. A measured Sommerfeld coefficient is larger than the bare one, by the electrons' coupling to vibrations and spins.", "at_the_fermi_level_per_ev_and_atom": 0.56}, "run_times": ["r²SCAN ground state and Kubo–Greenwood sums in our DFT code (100 atoms): 182 s on 16 vCPUs (AMD EPYC)."]}